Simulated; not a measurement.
{"fragment": "SiHCl3", "formula": "SiHCl3", "covered_by": "PF3*, 2 in the cell, or 1.8 a nm²", "face": "CoSi₂(111)", "about": "Part of a network of reactions for the thermal atomic layer deposition of CoSi2 on itself. The slab was cut from the crystal at rev-vdW-DF2's lattice (a = 5.349 Å), and is 10.7 Å thick, with its lowest 50% of atoms held and Si outermost. In rev-vdW-DF2 it had the lowest surface energy of 18 endings of 9 low-index faces that aren't polar, each in its smallest cell, at chemical potentials midway between those of the film's equilibria with its two neighbouring solids. In rev-vdW-DF2's tests of this slab with Cl, CO and an adatom, a finer k-mesh than the energies' moved an energy of adsorption by up to 0.02 eV (1.6%), a wider cell (where the site was the same) by 0.01 eV (1.2%), and more held layers by 0.09 eV (7.5%), where the percentages are of those energies' mean size.", "method": "Plane-wave PAW DFT in our DFT code. rev-vdW-DF2 made the structures and vibrations, from starts that learned potentials proposed, and r²SCAN+rVV10, optB88-vdW and RPBE are single points on those structures. optB88-vdW is close kin to rev-vdW-DF2, so their agreement shows little. RPBE has no dispersion, so it binds large fragments too weakly, to the slab and to each other. A star marks what is adsorbed. Energies are electronic, with no zero-point energy unless they say so. PET-MAD ran with D3 dispersion. The slab is Co36Si72, with its lowest 54 atoms held, in a cell of 1.12 nm² by 30 Å, with a dipole correction. Its k-mesh is 2×2 shifted for structures and 3×3 shifted for energies, which are extrapolated from a Gaussian smearing of 0.2 eV. Each energy had a search for lower electronic states. rev-vdW-DF2's also tested for a magnet, and the other methods have spin only where it found one. In a bond or a structure the slab's atoms are marked (s) and the layer's (l), and z is from the slab's highest atom under the layer alone. Atoms count as bonded within 1.22 times the sum of their covalent radii plus 0.1 Å, and hollows of different stacking aren't told apart. Wavenumbers are with the slab held still, so by the reduced mass the stretch of a bond to one of its atoms is too low, by up to about half where that atom is much the lighter. The layer is held still too, so the stretch of a heavy atom's bond to one of its light atoms can be several times too low. The layer's copies are spectators, and whatever the equation names is added to them. Every structure has that same count, which stay whole on the slab but are arranged anew, and its energy is taken against the layer alone, as its own search arranged it, which needn't be the lowest way. What is added can squeeze the spectators into the rest of a small cell, which can cost more than on a wide face at this coverage. Only a metal atom that is added, bare or in a complex, may bond to spectators, and not if one of its ligands is their like. Any other bond to one counts as another species, and so as another step. Whether such a layer would form, or last at a process's temperature, isn't tested here.", "the_layer_alone_in_rev-vdW-DF2": {"copies_by_their_bonds": {"P to 1 Co": 2}}, "known_errors": ["Against 9 binding energies of H, O and small molecules on Ru, Rh and Ir, derived from measurements, the mean absolute error was 0.33 eV (29% of the mean size) in rev-vdW-DF2, 0.49 (43%) in r²SCAN+rVV10, 0.33 (29%) in optB88-vdW and 0.29 (25%) in RPBE. In rev-vdW-DF2, all of them were too strong. RPBE's error is mostly that of NH₃ and two alkanes, which it binds too weakly or not at all. In rev-vdW-DF2, 7 differences between them of over 0.2 eV (0.61 on average) were 25% off, and 100% had the right sign. So rev-vdW-DF2 missed our pass mark (0.2 eV and 25%, with differences under 50% off and 85% right in sign). Trends between faces are barely tested. No measured case had a halogen, a precursor or a large ligand, or was on Mo or a compound.", "That check is of clean faces. Among spectators only two values were checked, water's binding among O on Ru and CO's barrier to burning among O on Rh (with 0.44 of a layer, against the measured 0.5), and the mean absolute error was 0.18 eV (20% of the mean size) in rev-vdW-DF2, 0.33 (37%) in r²SCAN+rVV10, 0.18 (21%) in optB88-vdW and 0.27 (30%) in RPBE. These are too few for a pass.", "A lower arrangement may exist. A fragment that is no step's reactant has seldom had such a start.", "Of 161 random states and tops on covered faces, a search twice as long from another seed found one lower by over 0.1 eV for 29 (18%), by 1.12 eV at most, and only a higher one for 25. It found one for 1 of the 2 that had none.", "In 14 random cases with no spin in the narrower cells, VASP's r²SCAN+rVV10 gave the saddles' heights over their two ends within 0.008 eV of this program's on average (1.0% of their mean size), and 0.04 eV at worst."], "search": "The learned potential PET-MAD relaxed 56 starts, and then 32 changes to the lowest. The starts brought the free molecule down onto the layer or into a hole in it, or took its poses from the clean face, so a lower form may lie behind a barrier. Some were set aside, as a spectator rose out of contact with the slab (3 starts). Another learned potential relaxed the lowest again. DFT relaxed 5 of the proposed structures.", "reaction": "SiHCl3(g) → SiHCl3*", "its_energy_eV": {"covered": {"rev-vdW-DF2": -0.48, "r²SCAN+rVV10": -0.49, "optB88-vdW": -0.63, "RPBE": 0.23, "range": "0.86 eV, 188% of their mean size (0.15 eV without RPBE)", "signs": "differ, but only by RPBE's"}, "clean": {"rev-vdW-DF2": -0.39, "r²SCAN+rVV10": -0.41, "optB88-vdW": -0.5, "RPBE": 0.22}}, "rise_from_the_clean_face_eV": {"rev-vdW-DF2": -0.09, "r²SCAN+rVV10": -0.09, "optB88-vdW": -0.13, "RPBE": 0.01, "range": "0.14 eV, of values near zero (0.04 eV without RPBE)", "signs": "too near zero to tell"}, "in_rev-vdW-DF2": {"bonded": "it lies clear of the slab", "bonded_on_the_clean_face": "no bond to the slab", "bonds_to_the_slab_Å": "none, and the nearest contact is 3.82 Å", "own_bonds_Å": {"Cl1–Si2": 2.05, "Si2–H3": 1.48, "Si2–Cl4": 2.05, "Si2–Cl5": 2.05}, "bader_charge_e": -0.03, "bader_charges_e": {"Cl1": -0.74, "Si2": 2.8, "H3": -0.61, "Cl4": -0.74, "Cl5": -0.74}, "work_function_eV": {"the_layer_alone": 5.28, "with_it": 4.95}, "wavenumbers_cm-1": "7 14 16 43 48 48 163 163 236 465 560 560 764 765 2236", "to_the_nearest_spectators_Å": ["Cl1–F(l) 4.13", "Cl5–F(l) 4.52"], "structure_Å": "Cl1 0.00 0.00 3.25; Si2 0.05 1.93 3.93; H3 0.05 1.93 5.40; Cl4 -1.60 2.94 3.24; Cl5 1.75 2.85 3.25; F(l) -1.14 -3.92 2.59; F(l) 4.53 -0.64 2.59"}, "run_times": ["a search for a fragment's layers with the learned potential PET-MAD (144 atoms): 6,274 s on 16 vCPUs (AMD EPYC).", "anneals by molecular dynamics, and relaxations with a learned potential, and not DFT (116 atoms): 152 s on one shared H100.", "relaxations with a learned potential, and not DFT, 2 runs (116 to 121 atoms): 1 to 2 s each on one shared H100.", "rev-vdW-DF2 relaxation of a slab in our DFT code, 7 runs (116 to 121 atoms): 50 to 453 s each on 16 vCPUs (AMD EPYC, Intel Xeon).", "rev-vdW-DF2 single point on a slab in our DFT code, with a search for lower electronic states, 4 runs (116 to 121 atoms): 32 to 415 s each on 16 vCPUs (AMD EPYC).", "a search for a fragment's poses with the learned potential PET-MAD (113 atoms): 475 s on 16 vCPUs (AMD EPYC).", "a search for a fragment's poses among spectators with the learned potential PET-MAD (121 atoms): 347 s on 16 vCPUs (Intel Xeon).", "r²SCAN+rVV10 single point on a slab in our DFT code, with a search for lower electronic states, 2 runs (116 to 121 atoms): 388 to 897 s each on 16 vCPUs (AMD EPYC, Intel Xeon).", "optB88-vdW single point on a slab in our DFT code, with a search for lower electronic states, 2 runs (116 to 121 atoms): 61 to 81 s each on 16 vCPUs (AMD EPYC).", "RPBE single point on a slab in our DFT code, with a search for lower electronic states, 2 runs (116 to 121 atoms): 65 to 74 s each on 16 vCPUs (AMD EPYC).", "rev-vdW-DF2 force constants of an adsorbate by finite differences in our DFT code (121 atoms): 488 s on 16 vCPUs (AMD EPYC)."]}